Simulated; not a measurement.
{"formula": "Y4CoZn", "space_group": "C2/c", "property": "altermagnetism and spin splitting", "method": {"name": "r²SCAN", "program": "dft", "known_error": "Its classing of a given order agreed with a second analysis for all 137 antiferromagnets in our tests, so it is as sure as the calculated order and structure."}, "notes": ["The remaining notes are on the crystal's structure and ground state.", "r²SCAN puts the magnetic metals Cr, Fe and Co too low in energy beside many of their compounds, so one that has been made can seem unstable, most of all where that element is among its competing phases.", "r²SCAN can give a metal moments that are too large, or that the real one lacks, and can choose the wrong order."], "caution": "The crystal's structure or ground state is in some doubt; see the notes after the results.", "structure": {"cell": {"a": 8.325, "b": 12.337, "c": 6.229, "beta": 104.87}, "sites": [["Y", "8f", 0.1035, 0.1707, 0.0363], ["Y", "8f", 0.2079, 0.4201, 0.4179], ["Co", "4e", 0, 0.0032, 0.25], ["Zn", "4e", 0, 0.6292, 0.25]], "relaxed_in": "r²SCAN", "starting_structure": "a calculated one from the Alexandria database"}, "values": {"is_altermagnet": false, "largest_spin_moment_within_a_sphere_μB": 1.13}, "ground_state": {"method": "r²SCAN", "program": "dft", "energy_above_hull_meV_per_atom": 52, "magnetic_order": "antiferromagnetic"}, "notes_on_the_results": {"notes": ["In the calculated order, spins are parallel out to 6.23 Å, and opposed in half of the Co–Co pairs at 7.44 Å and in half at 7.58 Å. The real crystal's pattern can be another.", "It isn't an altermagnet, since a translation takes one spin's atoms to the other's, which makes the two spins' bands the same at every k-point. None of the orders that were searched is one.", "The remaining notes are on the crystal's structure and ground state.", "In its magnetic order, a distortion shifts atoms by up to 0.02 Å, which is averaged out in the structure that is given."]}}